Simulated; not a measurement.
{"formula": "Ta4C3", "space_group": "R3m", "property": "surface energy and work function", "of": {"face": "(1 0 -1 1)", "terminations": ["Ta, with C at 0.78 Å and C at 1.02 Å beneath it as cut", "Ta, with C at 0.79 Å, Ta at 1.12 Å, Ta at 1.57 Å and C at 2.12 Å beneath it as cut"]}, "method": {"name": "r²SCAN on a slab", "program": "dft", "known_error": "In our r²SCAN tests, work functions were 0.2 eV too low on average and up to 0.7 (37 faces of 16 crystals), and five elements' mean surface energies within 21% of measurement; compounds' are untested."}, "notes": ["The surface stress is rough: in our test on one face of a metal, it went from 0.8 to 1.9 N/m with the mesh and the thickness.", "The cut isn't flat, but goes round some atoms.", "The cut breaks 46.9 Ta–Ta (3.08 to 3.23 Å) and 18.8 Ta–C (2.14 to 2.26 Å) bonds per nm², for the two new faces together.", "The slab's two sides differ, so its energy and stress are their means, and any pair of numbers is in the order of the terminations.", "The slab is bare and stoichiometric. A learned potential (PET-OMat) chose its cut and starting positions, from which r²SCAN relaxed it, with its middle held. A reconstruction may have been missed, and no other thickness was tried.", "The values leave out spin–orbit coupling."], "caution": "The crystal's structure or ground state is in some doubt; see the notes after the results.", "values": {"mean_surface_energy_J_per_m2": 2.7, "work_function_eV": [3.93, 3.95], "mean_tensile_surface_stress_averaged_over_directions_N_per_m": 2.8, "outer_atoms_move_out_from_slab_middle_A": [{"Ta": -0.25}, {"Ta": -0.27}]}, "structure": {"cell": {"a": 3.119, "c": 30.643}, "sites": [["Ta", "3a", 0, 0, 0], ["Ta", "3a", 0, 0, 0.1637], ["Ta", "3a", 0, 0, 0.4147], ["Ta", "3a", 0, 0, 0.5847], ["C", "3a", 0, 0, 0.2926], ["C", "3a", 0, 0, 0.786], ["C", "3a", 0, 0, 0.875]], "relaxed_in": "r²SCAN", "starting_structure": "a calculated one from the Materials Project", "slab": {"atoms": 28, "thickness_A": 10.8, "surface_cell": {"a": 3.12, "b": 10.37, "gamma": 98.6}}}, "ground_state": {"method": "r²SCAN", "program": "dft", "energy_above_hull_meV_per_atom": 59, "magnetic_order": "none"}, "notes_on_the_results": {"notes": ["The remaining notes are on the crystal's structure and ground state.", "The crystal lies 59 meV per atom above another structure of this formula, one from our own calculations in space group R-3m."]}, "run_times": {"this_property": ["The learned potential PET-OMat, first guess at the structure, which DFT may not use (7 atoms): 8 s on 4 vCPUs (AMD EPYC).", "The learned potential PET-OMat, screening and relaxations of candidate slabs, 4 runs (at most 112 atoms): from 25 s (1 face) to 2.6 min (13 faces) on 16 vCPUs, summing to 4.9 min.", "r²SCAN relaxation in a fixed cell, 2 runs (cell with vacuum): 8 s (14 atoms, 144 k-points, 4 steps) and 52 s (28 atoms, 48 k-points, 6 steps) on 16 vCPUs.", "r²SCAN relaxation in a fixed cell (28 atoms, 48 k-points, cell with vacuum, 8 steps): 2.5 min on 4 vCPUs (AMD EPYC 9R45).", "r²SCAN single point, 4 runs: from 29 s (14 atoms, 324 k-points, cell with vacuum) to 4.0 min (7 atoms, 2,700 k-points) on 4 vCPUs, summing to 6.7 min.", "r²SCAN single point (28 atoms, 108 k-points, cell with vacuum): 5 s on one H100 GPU.", "r²SCAN single point (28 atoms, 108 k-points, cell with vacuum): 41 s on 16 vCPUs (AMD EPYC).", "Together these used 2.4 vCPU-hours and 5 s of an H100.", "These runs were for 3 cuts of its faces together."]}}